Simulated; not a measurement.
{"formula": "Ba3GaAs3", "space_group": "Pnma", "property": "relaxed structure and formation energy", "method": {"name": "r²SCAN+rVV10", "program": "dft"}, "notes": ["A learned potential took the relaxation's first steps, and DFT finished it. No distortion of lower symmetry was looked for, except any that an order of spins or orbitals brings, so the crystal may be unstable against one.", "The hull is built from a list of measured and predicted phases of these elements, in the same method. Most of those were relaxed by a learned potential and then loosely by DFT, which in a few left the potential's cell as it was.", "A label such as Ba1 counts that element's sites, in the structure's order.", "A crystal with this formula and space group has been made, but this one began from another, predicted structure, and needn't have the same arrangement of atoms.", "The formation energy is relative to bcc Ba, α-Ga and grey As."], "caution": "Some of these results are doubtful; see the notes after them.", "values": {"formation_energy_eV_per_atom": -1.202, "energy_above_hull_meV_per_atom": 42, "cohesive_energy_eV_per_atom": 3.9, "band_gap_eV": 0.58, "gap_is_direct": true, "least_direct_gap_eV": 0.58, "density_g_per_cm3": 5.26, "volume_Å3_per_atom": 31.87, "magnetic_order": "none", "dimensions_of_bonding": 3, "is_polar": false, "nearest_neighbours_Å": {"Ga–As": 2.49, "Ba–As": 3.18}, "neighbours": {"Ba1": "6 As at 3.20 to 3.49 Å [BaAs₆ octahedron, angles 78 to 95°]", "Ba2": "5 As (2 at 3.18, 2 at 3.34 and 1 at 3.46 Å) and 2 Ga at 3.45 Å [1 more As at 4.07 Å]", "Ba3": "5 As (1 at 3.21, 2 at 3.23 and 2 at 3.41 Å) [BaAs₅ square pyramid]", "Ga": "4 As (1 at 2.49, 1 at 2.55 and 2 at 2.71 Å) [GaAs₄ tetrahedron, angles 108 to 114°]", "As1": "2 Ga at 2.71 Å (114° apart) and 5 Ba at 3.21 to 3.46 Å", "As2": "1 Ga at 2.49 Å and 5 Ba (2 at 3.18, 1 at 3.20 and 2 at 3.26 Å)", "As3": "1 Ga at 2.55 Å and 6 Ba (2 at 3.23, 2 at 3.34 and 2 at 3.49 Å)"}, "shortest_distances_of_other_pairs_Å": {"Ba–Ba": 3.83}, "lowest_mixture_of_other_formulas": [{"formula": "Ba7Ga4As9", "space_group": "Pmmn", "share_of_atoms": 0.544, "formation_energy_eV_per_atom": -1.121, "structure_is_from": "the Materials Project"}, {"formula": "Ba5As4", "space_group": "Cmce", "share_of_atoms": 0.413, "formation_energy_eV_per_atom": -1.375, "structure_is_by_analogy": true}, {"formula": "BaGa4", "space_group": "I4/mmm", "share_of_atoms": 0.043, "formation_energy_eV_per_atom": -0.527, "structure_is_from": "the Materials Project"}], "energy_above_that_mixture_meV_per_atom": -1}, "measured": ["Measured on Ba3GaAs3 (orthorhombic): density 5.17 g/cm³ (200 K, calculated from X-ray cell)."], "structure": {"cell": {"a": 13.884, "b": 4.557, "c": 14.106}, "sites": [["Ba", "4c", 0.0847, 0.25, 0.1073], ["Ba", "4c", 0.2794, 0.25, 0.3001], ["Ba", "4c", 0.3703, 0.25, 0.9963], ["Ga", "4c", 0.0605, 0.25, 0.7053], ["As", "4c", 0.0339, 0.25, 0.3428], ["As", "4c", 0.0828, 0.25, 0.8805], ["As", "4c", 0.2262, 0.25, 0.6274]], "relaxed_in": "r²SCAN+rVV10", "before_relaxation": {"source": "a guess, made by putting other elements into another crystal's structure, and relaxing or resizing it with learned potentials", "space_group": "Pnma", "cell": {"a": 14.004, "b": 4.569, "c": 14.231}, "sites": [["Ba", "4c", 0.0895, 0.25, 0.1054], ["Ba", "4c", 0.2843, 0.25, 0.301], ["Ba", "4c", 0.374, 0.25, 0.9988], ["Ga", "4c", 0.0558, 0.25, 0.7049], ["As", "4c", 0.0383, 0.25, 0.3423], ["As", "4c", 0.077, 0.25, 0.8794], ["As", "4c", 0.2213, 0.25, 0.629]]}}, "notes_on_the_results": {"notes": ["With a gap as narrow as this crystal's, r²SCAN+rVV10 can put the wrong valley lowest, as it does in Ge.", "Through its 6 As, Ba1 shares a face with 1 Ba, edges with 6 Ba and 2 Ga, and corners with 11 Ba (Ba–As–Ba 111 to 161°) and 3 Ga. Through its 5 As, Ba2 shares a face with 1 Ba, edges with 4 Ba and 2 Ga, and corners with 11 Ba (Ba–As–Ba 74 to 161°) and 2 Ga. Through its 5 As, Ba3 shares edges with 6 Ba and 3 Ga, and corners with 10 Ba (Ba–As–Ba 74 to 153°) and 2 Ga. Through its 4 As, Ga shares edges with 7 Ba, and corners with 7 Ba and 2 Ga (Ga–As–Ga 114°).", "The crystal lies 42 meV per atom above another structure of this formula, a measured one (COD 1540503) in space group Pnma too but with its atoms arranged differently. That structure has a formation energy of −1.243 eV per atom and 32.3 Å³ per atom, and is listed with 56 atoms in its primitive cell. On its own mesh of k-points, that structure's gap is 1.0 eV in r²SCAN+rVV10 (a full calculation, which looks between those k-points, may find it up to 1 eV narrower, or closed).", "The relaxed crystal is itself among the listed phases.", "No moments survive from a start with parallel spins.", "The band gap is direct, at Γ.", "At its size, the gap in r²SCAN+rVV10 is typically 20 to 40% too narrow, by our tests, and can be under half the real one."], "on_the_method": {"known_error": "On compounds with a large volume per atom in our tests, it missed measured formation enthalpies by 0.06 eV per atom and volumes by 1.7% on average. Its competing phases and elements may have used any of our builds. Put on one zero, their energies agreed within 0.13 meV per atom in nine of ten, but about one magnetic run in fifty ended in another state."}}, "run_times": {"relaxation_and_ground_state": ["The learned potential PET-MAD, first guess at the structure, which DFT may not use (28 atoms): 16 s on 4 vCPUs (AMD EPYC).", "r²SCAN+rVV10 single point, 2 runs (28 atoms): 23 s (12 k-points, spin-polarised) and 29 s (60 k-points) on 16 vCPUs (Intel Xeon).", "r²SCAN+rVV10 relaxation (28 atoms, 24 k-points, 7 steps): 39 s on 16 vCPUs (Intel Xeon).", "r²SCAN+rVV10 single point with band energies, 2 runs (28 atoms, 32 k-points): 21 s (bands at 4 k-points) and 60 s (bands at 62 k-points) on 16 vCPUs (Intel Xeon).", "Together these used 47 vCPU-minutes."]}}